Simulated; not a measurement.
{"formula": "Y6Sb3As2Te", "space_group": "C2/m", "property": "optical response and colour of a metal", "method": {"name": "r²SCAN+rVV10", "program": "dft", "known_error": "In our tests on 21 metals, its reflectance near 633 nm missed the measured one by 4 percentage points in the median, but by 19 to 28 in copper, TiN and AuAl₂, and in an earlier test by 38 in VN."}, "notes": ["The spectrum is that of independent particles, without local fields or spin–orbit coupling. The free electrons' damping isn't calculated, but taken as 0.1 eV. The transitions between bands are smeared by 0.1 eV, and their lifetimes, which would smooth peaks and dips, are left out.", "A reflectance is a flat surface's at normal incidence, and the colour is that of its mirror reflection in daylight. They and ε are means over polarisations. The film is free-standing and has that mean ε, and the sunlight is AM1.5G. The sphere is far smaller than the wavelength, and a value for a range is a mean over photon energy.", "The lowest plasmon is taken as the first energy at which ε₁ rises through zero with an ε₂ under 2, or under 5 if that zero is sharp. The strongest peak of energy loss can lie far higher."], "structure": {"cell": {"a": 18.634, "b": 4.271, "c": 8.574, "beta": 103.21}, "sites": [["Y", "4i", 0.1712, 0, 0.0748], ["Y", "4i", 0.1718, 0, 0.5988], ["Y", "4i", 0.4931, 0, 0.2394], ["Sb", "2a", 0, 0, 0], ["Sb", "4i", 0.3375, 0, 0.6672], ["As", "4i", 0.3323, 0, 0.1659], ["Te", "2c", 0, 0, 0.5]], "relaxed_in": "r²SCAN+rVV10", "starting_structure": "a calculated one from the Alexandria database"}, "values": {"unscreened_plasma_energy_of_free_electrons_eV": 3.09, "least_unscreened_plasma_energy_over_polarisations_eV": 2.92, "polarisation_of_plasmon_and_onset": "none, as they are those of the mean ε", "lowest_plasmon_eV": 0.83, "interband_onset_eV": null, "width_of_clear_window_above_plasmon_eV": 0.19, "reflectance_percent": {"450 nm": 35, "550 nm": 37, "633 nm": 37, "650 nm": 37}, "permittivity_at_633_nm": {"ε1": 9.7, "ε2": 10}, "interband_ε2": {"0.5 eV": 1.0, "0.75 eV": 0.38, "1 eV": 0.87, "1.25 eV": 4.9, "1.5 eV": 7.6, "2 eV": 10, "3 eV": 11, "5 eV": 10}, "colour_CIELAB": {"L*": 67, "a*": 1, "b*": 1, "C*": 1}, "sunlight_absorbed_by_an_opaque_piece_percent": 63, "daylight_through_a_10_nm_film_percent": 38, "width_of_hyperbolic_range_eV": 0.0, "absorption_of_a_small_sphere_in_water_um2_per_um3": {"400 to 700 nm": 11, "700 to 1350 nm": 3.7}, "mean_interband_ε2_from_800_to_2500_nm": 2.8}, "ground_state": {"method": "r²SCAN+rVV10", "program": "dft", "energy_above_hull_meV_per_atom": 25, "magnetic_order": "none"}, "notes_on_the_results": {"notes": ["The free electrons' plasma energy is 3.09 eV (3.2 along b, 3.1 at 26° from c and 2.9 at 13° from a). With the transitions between bands, the lowest plasmon lies at 0.83 eV, where the mean ε₁ rises through zero and ε₂, with the free electrons' part, is 2.0. With such a loss a zero counts only if its width is under a fifth of its energy, and this one's width is 0.10 eV, which depends on the assumed damping.", "Up to 8 eV, the mean ε₂ of the transitions between bands has local peaks of 10 at 2.2 eV and 11 at 3.2 eV. It is already over 1 at 0.3 eV, the lowest energy that is looked at, so no onset is given. But it falls under 1 higher up. Counting only energies below 5 eV, it stays there longest from 0.51 eV, and that stretch ends at 1.02 eV. It stays under 1 from the plasmon up to 1.02 eV, which is a clear window of 0.19 eV.", "Between 0.5 and 5 eV, a small sphere of it in water absorbs with its most prominent peak at 0.76 eV, where its cross-section for each volume is 31 μm² per μm³ and ε is −3.7 + 2.4i for the polarisation that absorbs most. By 5 eV that cross-section has risen further, to 43. The sphere's plasmon needs ε₁ near −3.5 and a small ε₂.", "From 5.15 eV to 5.24 eV, ε₁ is negative for one polarisation and positive for another. But to count as hyperbolic it has to be larger in size than ε₂ in both, and no such range is 0.05 eV wide. Within that stretch it comes nearest at 5.20 eV, where ε is −0.32 + 9.9i at 50° from a and 0.41 + 10i at 37° from c."]}, "run_times": {"this_property": ["r²SCAN+rVV10 single point with independent-particle optics (12 atoms, 200 k-points, 100-point k-mesh for the optics, 201 bands, k·p interpolation between the k-points): 80 s on 16 vCPUs (AMD EPYC)."]}}